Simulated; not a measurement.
{"formula": "Sc6SnGe2S3", "space_group": "C2/m", "property": "plasma frequency and Fermi velocity", "method": {"name": "r²SCAN", "program": "The DFT code and BoltzTraP2 26.3.1", "known_error": "In our tests on 28 metals, its plasma frequencies missed the measured ones by 13% in the median and were mostly too high, most of all in the magnets Fe and FeSn, at 1.7 and 2.6 times the measured."}, "notes": ["BoltzTraP2 interpolated the bands from 262 irreducible k-points. The sums over the Fermi surface are at 300 K, without spin–orbit coupling. The plasma frequency is Drude's, unscreened. All electrons are taken to have one mean free path λ, which isn't calculated. Correlations that make electrons heavier are left out."], "values": {"plasma_frequency_eV": 2.54, "rms_fermi_velocity_1e5_m_per_s": 4.17, "resistivity_times_mean_free_path_1e-16_ohm_m2": 34.5, "lowest_plasma_frequency_eV": 2.04, "highest_plasma_frequency_eV": 2.88, "resistivity_times_mean_free_path_along_best_axis_1e-16_ohm_m2": 28.2, "resistivity_times_mean_free_path_along_worst_axis_1e-16_ohm_m2": 53.9}, "structure": {"cell": {"a": 16.913, "b": 3.79, "c": 7.807, "beta": 104.88}, "sites": [["Sc", "4i", 0.1696, 0, 0.5806], ["Sc", "4i", 0.1733, 0, 0.0881], ["Sc", "4i", 0.499, 0, 0.2701], ["Sn", "2a", 0, 0, 0], ["Ge", "4i", 0.3347, 0, 0.669], ["S", "2c", 0, 0, 0.5], ["S", "4i", 0.3331, 0, 0.1696]], "relaxed_in": "r²SCAN", "starting_structure": "a calculated one from the Alexandria database"}, "ground_state": {"method": "r²SCAN", "program": "dft", "energy_above_hull_meV_per_atom": 74, "magnetic_order": "none"}, "notes_on_the_results": {"notes": ["The plasma frequency is 2.88 eV at 12° from [101], 2.62 along b and 2.04 at 24° from c, with a root mean square of 2.54. On their own k-mesh, these sums have 0.29 states per eV and atom at the Fermi level.", "The resistivity times λ is 28.2 × 10⁻¹⁶ Ω m² at 13° from [101], 30.5 along b and 53.9 at 25° from c, with a harmonic mean of 34.5."]}, "run_times": {"this_property": ["r²SCAN single point with band energies, 3 runs (12 atoms, 192 k-points): from 16 s (bands at 86 k-points) to 22 s (bands at 320 k-points) on 16 vCPUs (Intel Xeon), summing to 55 s.", "BoltzTraP2, band interpolation and Boltzmann transport, 2 runs (12 atoms, 7 bands): 3 s (86 irreducible k-points) and 3 s (262 irreducible k-points) on 4 vCPUs (AMD EPYC).", "Together these used 15 vCPU-minutes."]}}